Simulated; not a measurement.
{"formula": "VPt3Zn2", "space_group": "P4/mmm", "property": "relaxed structure and formation energy", "method": {"name": "r²SCAN", "program": "our DFT code", "known_error": "On magnetic metals in our tests, it missed measured formation enthalpies by 0.08 eV per atom and volumes by 2% on average. Its competing phases and elements may have used any of our builds. Put on one zero, their energies agreed within 0.13 meV per atom in nine of ten, but about one magnetic run in fifty ended in another state."}, "notes": ["A learned potential took the relaxation's first steps, and DFT finished it. No distortion of lower symmetry was looked for, except any that an order of spins or orbitals brings, so the crystal may be unstable against one.", "The values with spin–orbit coupling rest on a further run, with no atom moved and the spins started along c. All the others leave it out. In our tests on six compounds, our DFT code and VASP differed by 0.01 eV per atom on average in the coupling's effect on the formation energy.", "The hull is built from a list of measured and predicted phases of these elements, in the same method. Most of those were relaxed by a learned potential and then loosely by DFT, which in a few left the potential's cell as it was.", "In our tests the cohesive energies of 22 transition metals missed by 0.4 eV per atom on average, and a compound carries its elements' errors in proportion.", "The states at the Fermi level are averaged over about 0.1 eV.", "A label such as Pt1 counts that element's sites, in the structure's order.", "The formation energy is relative to bcc V, fcc Pt and hcp Zn.", "Our list of phases has no other structure of this formula, so none was compared.", "r²SCAN can give a metal moments that are too large, or that the real one lacks, and can choose the wrong order."], "caution": "Some of these results are doubtful; see the notes after them.", "structure": {"cell": {"a": 2.82, "c": 10.772}, "sites": [["V", "1a", 0, 0, 0], ["Pt", "1d", 0.5, 0.5, 0.5], ["Pt", "2h", 0.5, 0.5, 0.1695], ["Zn", "2g", 0, 0, 0.3375]], "relaxed_in": "r²SCAN", "before_relaxation": {"source": "a calculated one from the Alexandria database", "space_group": "P4/mmm", "cell": {"a": 2.822, "c": 10.961}, "sites": [["V", "1a", 0, 0, 0], ["Pt", "1d", 0.5, 0.5, 0.5], ["Pt", "2h", 0.5, 0.5, 0.1637], ["Zn", "2g", 0, 0, 0.336]]}}, "values": {"formation_energy_eV_per_atom": -0.64, "energy_above_hull_meV_per_atom": 8, "cohesive_energy_eV_per_atom": 4.75, "band_gap_eV": 0.0, "states_at_fermi_level_per_eV_per_atom": 0.35, "unenhanced_sommerfeld_coefficient_mJ_per_K2_per_mol_of_atoms": 0.83, "density_g_per_cm3": 14.87, "volume_Å3_per_atom": 14.27, "magnetic_order": "antiferromagnetic", "kind_of_order_is_decided_in_this_method": true, "net_moment_μB_per_formula_unit": 0.0, "formation_energy_with_spin_orbit_eV_per_atom": -0.615, "band_gap_with_spin_orbit_eV": 0.0, "states_at_fermi_level_with_spin_orbit_per_eV_per_atom": 0.37, "dimensions_of_bonding": 3, "is_polar": false, "nearest_neighbours_Å": {"Pt–Zn": 2.65, "V–Pt": 2.7}, "neighbours": {"V": "8 Pt at 2.70 Å and 4 V at 2.82 Å [cuboctahedron]", "Pt1": "8 Zn at 2.65 Å and 4 Pt at 2.82 Å [cuboctahedron]", "Pt2": "4 Zn at 2.69 Å, 4 V at 2.70 Å and 4 Pt at 2.82 Å [cuboctahedron]", "Zn": "8 Pt (4 at 2.65 and 4 at 2.69 Å) and 4 Zn at 2.82 Å [cuboctahedron]"}, "shortest_distances_of_other_pairs_Å": {"V–Zn": 3.64}, "lowest_mixture_of_other_formulas": [{"formula": "PtZn", "space_group": "P4/mmm", "share_of_atoms": 0.667, "formation_energy_eV_per_atom": -0.632, "structure_is_from": "the Materials Project"}, {"formula": "VPt", "space_group": "Pmma", "share_of_atoms": 0.333, "formation_energy_eV_per_atom": -0.678, "structure_is_from": "the Materials Project"}], "energy_above_that_mixture_meV_per_atom": 8}, "notes_on_the_results": {"notes": ["The relaxed crystal is itself among the listed phases, one from Alexandria.", "In its magnetic order, a distortion strains the crystal by up to 0.2%, which is averaged out in the structure that is given."]}, "run_times": {"relaxation_and_ground_state": ["The learned potential PET-OMat, first guess at the structure, which DFT may not use (6 atoms): 12 s on 4 vCPUs (AMD EPYC).", "Our DFT code, r²SCAN single point, 12 runs: from 6 s (6 atoms, 392 k-points, light settings) to 26 s (6 atoms, 972 k-points, spin-polarised) on 4 vCPUs (AMD EPYC), summing to 3.2 min.", "Our DFT code, r²SCAN single point, 4 runs (spin-polarised): from 19 s (12 atoms, 486 k-points) to 24 s (24 atoms, 128 k-points, light settings) on 16 vCPUs (AMD EPYC), summing to 86 s.", "Our DFT code, r²SCAN relaxation, 5 runs (spin-polarised): from 11 s (6 atoms, 484 k-points, 6 steps) to 26 s (12 atoms, 486 k-points, 4 steps) on 16 vCPUs (AMD EPYC), summing to 94 s.", "Our DFT code, r²SCAN single point with band energies (12 atoms, 486 k-points, bands at 215 k-points, spin-polarised): 32 s on 16 vCPUs (AMD EPYC).", "Our DFT code, r²SCAN single point with density of states (12 atoms, 150 k-points, 1,200-point k-mesh for the density of states, spin-polarised): 23 s on 16 vCPUs (AMD EPYC).", "Our DFT code, r²SCAN+SOC single point with density of states (12 atoms, 150 k-points, 1,200-point k-mesh for the density of states): 82 s on 16 vCPUs (AMD EPYC).", "Together these used 98 vCPU-minutes."]}}